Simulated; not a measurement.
{"formula": "Y4RhAg3", "space_group": "P4/mmm", "property": "plasma frequency and Fermi velocity", "method": {"name": "r²SCAN", "program": "The DFT code and BoltzTraP2 26.3.1", "known_error": "In our tests on 28 metals, its plasma frequencies missed the measured ones by 13% in the median and were mostly too high, most of all in the magnets Fe and FeSn, at 1.7 and 2.6 times the measured."}, "notes": ["BoltzTraP2 interpolated the bands from 300 irreducible k-points. The sums over the Fermi surface are at 300 K, without spin–orbit coupling. The plasma frequency is Drude's, unscreened. All electrons are taken to have one mean free path λ, which isn't calculated. Correlations that make electrons heavier are left out."], "structure": {"cell": {"a": 3.545, "c": 14.504}, "sites": [["Y", "2g", 0, 0, 0.1133], ["Y", "2g", 0, 0, 0.3717], ["Rh", "1c", 0.5, 0.5, 0], ["Ag", "1d", 0.5, 0.5, 0.5], ["Ag", "2h", 0.5, 0.5, 0.2442]], "relaxed_in": "r²SCAN", "starting_structure": "a calculated one from the Alexandria database"}, "values": {"plasma_frequency_eV": 4.88, "rms_fermi_velocity_1e5_m_per_s": 5.64, "resistivity_times_mean_free_path_1e-16_ohm_m2": 12.5, "lowest_plasma_frequency_eV": 4.81, "highest_plasma_frequency_eV": 4.91, "resistivity_times_mean_free_path_along_best_axis_1e-16_ohm_m2": 11.9, "resistivity_times_mean_free_path_along_worst_axis_1e-16_ohm_m2": 13.8}, "ground_state": {"method": "r²SCAN", "program": "dft", "energy_above_hull_meV_per_atom": 9, "magnetic_order": "none"}, "notes_on_the_results": {"notes": ["The plasma frequency is 4.91 eV in the ab plane and 4.81 along c, with a root mean square of 4.88. On their own k-mesh, these sums have 0.65 states per eV and atom at the Fermi level.", "The resistivity times λ is 11.9 × 10⁻¹⁶ Ω m² in the ab plane and 13.8 along c, with a harmonic mean of 12.5."]}, "run_times": {"this_property": ["r²SCAN single point with band energies, 2 runs (8 atoms, 256 k-points): 16 s (bands at 56 k-points) and 21 s (bands at 128 k-points) on 4 vCPUs (AMD EPYC).", "r²SCAN single point with band energies, 3 runs (8 atoms, 256 k-points): from 10 s (bands at 300 k-points) to 13 s (bands at 320 k-points) on 16 vCPUs (AMD EPYC), summing to 35 s.", "BoltzTraP2, band interpolation and Boltzmann transport, 3 runs (8 atoms, 8 bands): from 8 s (128 irreducible k-points) to 12 s (300 irreducible k-points) on 4 vCPUs, summing to 30 s.", "Together these used 14 vCPU-minutes."]}}